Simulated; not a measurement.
{"material": "amorphous MgAl₂O₄", "defect": "H in place of O", "method": "These results are calculated by density functional theory, in the hybrid HSE06 unless a key names another functional. The film is modelled by 6 periodic cells, with no surface, which were chosen from 8 for a low energy and a wide gap. First the learned potential PET-MAD-S 1.6 quenched them from the melt at about 60 K/ps, with springs to keep hot anions from pairing. r²SCAN then aged each by keeping whichever of over 100 local disturbances lowered it, and r²SCAN+rVV10 relaxed it to zero stress. Plain r²SCAN then relaxed its atoms once more. Each site is a random O atom of a cell. The film only relaxes about the defect, and isn't melted or annealed with it, so an impurity that was there during growth may be bonded otherwise. Our plane-wave PAW DFT code relaxed each charge at fixed volume and spin, first in r²SCAN (500 eV) from distorted starts and from the neighbouring charges' structures, and then in HSE06 (450 eV) from the best of those, at the k-point (¼, ¼, ¼), with Γ too for the band edges. Spin–orbit coupling and zero-point motion are left out. Charged cells have Kumagai and Oba's correction, and vertical levels that of Gake et al., both in our own code, with the film's dielectric constants from perturbation theory in r²SCAN, at Γ in one to three of its cells.", "known_error": "In our tests, mostly on vacancies, H and main-group guests in oxides and nitrides, a site's thermodynamic level in HSE06 moved by 0.05 eV in VASP at the same structures (root mean square), by 0.2 in a cell four times as large, and by 0.2 with 60% more starts, which moved a mean of six sites by 0.1. Most hardly moved, and a few by 1 eV or more. Those starts moved HSE06's vertical levels by 0.4 eV, and formation energies in both HSE06 and r²SCAN by 0.2, apart from two sites in Si₃N₄. Where we compared them, HSE06's gaps of such cells lay from about 1.5 eV under measured ones (SiO₂ and AlN) to about 1 over (Nb₂O₅), so whether a level near an edge is in a real film's gap isn't settled.", "check_against_measurements": "In HSE06, eleven vertical levels in amorphous oxides were 0.9 eV from measured absorption, photoemission and detrapping energies (root mean square), which misses our bar of 0.6, though an absorption also has the attraction that these leave out. The error in a change was 1.2 eV, against 2.1 for predicting none. HSE06's thermodynamic levels in two silicate glasses failed against redox potentials in melts: under 80% of pairs were in order, and changes were worse than predicting none. A melt compensates each charge and these cells don't, and the errors follow the defect's charge, by about 1 eV for each unit.", "definitions": "A level is the Fermi level at which two relaxed charges are equal in energy, whatever barrier lies between them. A vertical level keeps the atoms of its first charge, and has no attraction between electron and hole. Each method's edges are its own highest filled and lowest empty levels of the same cell with nothing added. They can be tail states, and they and the film's own traps can lie on the miscoordinated atoms that a fast quench leaves. U is the level at which a charge gains an electron less that at which it loses one. It is given only at sites where every carrier is on or beside the defect, so its mean needn't be the difference of the mean levels. A carrier counts as spread if under about half of it lies in a sphere of 15 atoms' volume. So small a cell can't hold a shallow, hydrogen-like state. A state with no unpaired electron is spin-restricted. Each method has its own state of each charge, which is the lowest that it found, except that one with a spread carrier has to be 0.7 eV lower to count, and one with a carrier trapped elsewhere 0.5 eV. Charges that weren't tried can be lower, as the film itself can trap further carriers. A bond is any contact within 0.45 Å of the covalent radii's sum that no third atom bridges at over 80°. Formation energies have the Fermi level at the method's own valence edge, and exchange atoms with H₂ molecules and O₂ molecules. They leave out what the glass itself gained, where undoing the defect shows a gain.", "charges_tried": ["+1", "0", "−1"], "sites": 6, "levels": [{"charges": "+1/0", "above_valence_edge_in_hse06_ev": {"mean": 4.93, "standard_deviation": 0.31, "sites": 6}, "below_conduction_edge_in_hse06_ev": {"mean": 0.24, "standard_deviation": 0.32, "sites": 6}, "above_valence_edge_by_site_in_hse06_ev": [5.35, 4.68, 5.14, 5.1, 4.54, 4.79], "above_valence_edge_where_all_carriers_are_on_or_beside_the_defect_in_hse06_ev": {"mean": 5.01, "standard_deviation": 0.27, "sites": 5}, "above_valence_edge_in_r2scan_ev": {"mean": 4.04, "standard_deviation": 0.31, "sites": 6}, "notes_on_hse06": ["At 3 of the 6 sites it lies above the conduction edge, so charge 0 is at best metastable.", "At 3 of the 6 sites the spin changes on the atoms beside the H, and hardly on the H itself.", "At 1 of the 6 sites a carrier lies mainly on the film's atoms beyond the defect's first neighbours at charge 0, in a trap that the film has anyway or that the defect made."]}, {"charges": "0/−1", "above_valence_edge_in_hse06_ev": {"mean": 4.18, "standard_deviation": 0.34, "sites": 6}, "below_conduction_edge_in_hse06_ev": {"mean": 1.0, "standard_deviation": 0.48, "sites": 6}, "above_valence_edge_by_site_in_hse06_ev": [3.7, 3.82, 4.25, 4.58, 4.36, 4.35], "above_valence_edge_where_all_carriers_are_on_or_beside_the_defect_in_hse06_ev": {"mean": 4.22, "standard_deviation": 0.37, "sites": 4}, "above_valence_edge_in_r2scan_ev": {"mean": 3.43, "standard_deviation": 0.34, "sites": 6}, "notes_on_hse06": ["At 3 of the 6 sites the spin changes on the atoms beside the H, and hardly on the H itself.", "At 1 of the 6 sites a carrier lies mainly on the film's atoms beyond the defect's first neighbours at charge −1, in a trap that the film has anyway or that the defect made.", "At 1 of the 6 sites a carrier lies mainly on the film's atoms beyond the defect's first neighbours at charge 0 and −1, in a trap that the film has anyway or that the defect made."]}, {"charges": "+1/−1", "above_valence_edge_in_hse06_ev": {"mean": 4.55, "standard_deviation": 0.2, "sites": 6}, "below_conduction_edge_in_hse06_ev": {"mean": 0.62, "standard_deviation": 0.31, "sites": 6}, "above_valence_edge_by_site_in_hse06_ev": [4.52, 4.25, 4.69, 4.84, 4.45, 4.57], "above_valence_edge_where_all_carriers_are_on_or_beside_the_defect_in_hse06_ev": {"mean": 4.66, "standard_deviation": 0.14, "sites": 4}, "above_valence_edge_in_r2scan_ev": {"mean": 3.73, "standard_deviation": 0.21, "sites": 6}, "notes_on_hse06": ["At 2 of the 6 sites a carrier lies mainly on the film's atoms beyond the defect's first neighbours at charge −1, in a trap that the film has anyway or that the defect made."]}], "vertical_levels": [{"from_charge": "0", "to_charge": "+1", "above_valence_edge_in_hse06_ev": {"mean": 2.33, "standard_deviation": 0.26, "sites": 5}, "below_conduction_edge_in_hse06_ev": {"mean": 2.85, "standard_deviation": 0.34, "sites": 5}, "above_valence_edge_by_site_in_hse06_ev": [2.59, 1.94, 2.29, 2.55, null, 2.28], "notes_on_hse06": ["At 1 of the 6 sites there is no value, as a carrier lay away from the defect, the orbital nearest the gap wasn't the defect's, the changed state wasn't found on it, or a calculation failed. The mean leaves such sites out."]}, {"from_charge": "0", "to_charge": "−1", "above_valence_edge_in_hse06_ev": {"mean": 5.79, "standard_deviation": 0.16, "sites": 2}, "below_conduction_edge_in_hse06_ev": {"mean": -0.61, "standard_deviation": 0.09, "sites": 2}, "above_valence_edge_by_site_in_hse06_ev": [null, 5.9, null, null, null, 5.68], "notes_on_hse06": ["At 4 of the 6 sites there is no value, as a carrier lay away from the defect, the orbital nearest the gap wasn't the defect's, the changed state wasn't found on it, or a calculation failed. The mean leaves such sites out.", "At 2 of the 6 sites it lies within the conduction band."]}, {"from_charge": "−1", "to_charge": "0", "above_valence_edge_in_hse06_ev": {"mean": 2.47, "standard_deviation": 0.54, "sites": 4}, "below_conduction_edge_in_hse06_ev": {"mean": 2.67, "standard_deviation": 0.69, "sites": 4}, "above_valence_edge_by_site_in_hse06_ev": [1.68, null, 2.59, 2.72, null, 2.9], "notes_on_hse06": ["At 2 of the 6 sites there is no value, as a carrier lay away from the defect, the orbital nearest the gap wasn't the defect's, the changed state wasn't found on it, or a calculation failed. The mean leaves such sites out."]}], "u_by_charge_in_hse06_ev": {"0": {"mean": -0.88, "standard_deviation": 0.56, "sites": 4}}, "states_in_hse06": [{"charge": "+1", "sites_where_it_is_the_lowest_of_the_charges_tried_somewhere_in_the_gap": 6, "sites_by_unpaired_electrons": {"0": 6}, "bonds_of_the_added_H": {"Al": {"mean_number": 1.2, "mean_length_angstrom": 1.67}, "Mg": {"mean_number": 0.7, "mean_length_angstrom": 1.95}}, "formation_energy_in_hse06_ev": {"mean": 1.78, "standard_deviation": 0.52, "sites": 6}, "formation_energy_in_r2scan_ev": {"mean": 2.83, "standard_deviation": 0.52, "sites": 6}}, {"charge": "0", "sites_by_where_its_carriers_lie": {"on or beside the defect": 5, "some trapped elsewhere in the film": 1}, "sites_where_it_is_the_lowest_of_the_charges_tried_somewhere_in_the_gap": 0, "sites_by_unpaired_electrons": {"1": 6}, "sites_by_element_with_most_spin": {"Al": 4, "Mg": 2}, "the_guests_spin_and_bonds_are_of": "the 5 of these sites with no carrier elsewhere", "spin_on_the_added_H_where_the_state_has_unpaired_electrons": {"mean": 0.15, "standard_deviation": 0.02, "sites": 5}, "bonds_of_the_added_H": {"Al": {"mean_number": 1.4, "mean_length_angstrom": 1.82}, "Mg": {"mean_number": 1.2, "mean_length_angstrom": 2.0}}, "formation_energy_in_hse06_ev": {"mean": 6.71, "standard_deviation": 0.44, "sites": 6}, "formation_energy_in_r2scan_ev": {"mean": 6.86, "standard_deviation": 0.44, "sites": 6}}, {"charge": "−1", "sites_by_where_its_carriers_lie": {"on or beside the defect": 4, "some trapped elsewhere in the film": 2}, "sites_where_it_is_the_lowest_of_the_charges_tried_somewhere_in_the_gap": 6, "sites_by_unpaired_electrons": {"0": 6}, "the_guests_spin_and_bonds_are_of": "the 4 of these sites with no carrier elsewhere", "bonds_of_the_added_H": {"Al": {"mean_number": 1.0, "mean_length_angstrom": 1.74}, "Mg": {"mean_number": 1.0, "mean_length_angstrom": 1.99}}, "formation_energy_in_hse06_ev": {"mean": 10.89, "standard_deviation": 0.49, "sites": 6}, "formation_energy_in_r2scan_ev": {"mean": 10.29, "standard_deviation": 0.51, "sites": 6}}], "film": {"cells": 6, "atoms_in_a_cell": {"Al": 30, "Mg": 15, "O": 60}, "atoms_of_all_its_cells_by_number_of_bonds_in_r2scan": {"Al": {"4": 115, "5": 57, "6": 8}, "Mg": {"4": 20, "5": 57, "6": 13}, "O": {"2": 4, "3": 202, "4": 148, "5": 6}}, "density_in_r2scan_rvv10_g_per_cm3": 3.08, "static_dielectric_constant_in_r2scan": 8.49, "electronic_dielectric_constant_in_r2scan": 2.8, "gap_in_hse06_ev": 5.17, "gap_in_r2scan_ev": 4.1, "cells_found_to_trap_one_hole_stably_with_nothing_added_in_hse06": "6 of 6", "level_of_that_hole_above_valence_edge_in_hse06_ev": {"mean": 0.69, "standard_deviation": 0.19, "sites": 6}, "cells_found_to_trap_one_electron_stably_with_nothing_added_in_hse06": "1 of 6"}, "run_times": ["a batch of r²SCAN relaxations in our DFT code, 97 runs (105 atoms): 10 to 578 s each on 16 vCPUs (AMD EPYC).", "a batch of r²SCAN single points in our DFT code, 6 runs (105 atoms): 8 to 11 s each on 16 vCPUs (AMD EPYC).", "a batch of HSE06 relaxations in our DFT code, 33 runs (2 to 105 atoms): 13 to 840 s each on 16 vCPUs (AMD EPYC).", "a batch of HSE06 single points in our DFT code, 11 runs (105 atoms): 19 to 291 s each on 16 vCPUs (AMD EPYC)."]}